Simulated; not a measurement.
{"formula": "ScF3", "space_group": "Pm-3m", "property": "the elastic constants, and the bulk, shear and Young's moduli", "method": {"name": "small strains, starting from the crystal as relaxed in LDA", "program": "our DFT code", "run_in": "LDA", "as_run": ["Our DFT code strained the relaxed crystal, in LDA."], "in_general": "The cell is strained slightly along each independent direction, its atoms are relaxed, and the elastic constants are read from the stresses, in the ground state's own method and magnetic order. The moduli are Hill's means for a dense polycrystal at 0 K. They say how a perfect crystal gives at first, and nothing of when it yields or breaks. Our DFT code, VASP or ABINIT gives the forces and stresses, and our own scripts fit the constants to them. Outside our DFT code they also relax the atoms, and they correct VASP's stress for its cutoff."}, "notes": ["Our DFT code strained the relaxed crystal, in LDA."], "caution": "Some of these results are doubtful; see the notes after them.", "values": {"bulk_modulus_in_GPa": 107, "shear_modulus_in_GPa": 45, "Young's_modulus_in_GPa": 119}, "structure": {"cell": {"a": 3.973}, "sites": [["Sc", "1a", 0, 0, 0], ["F", "3d", 0.5, 0, 0]], "relaxed_in": "LDA", "starting_structure": "a measured one from the Crystallography Open Database"}, "notes_on_the_results": {"notes": ["Elastic constants in GPa (atoms relaxed under strains of about 1%): C₁₁ = 281, C₁₂ = 19.5, C₄₄ = 17.9.", "A polycrystal, by Hill's mean: bulk modulus 107 GPa, shear modulus 45.2 GPa, Young's modulus 119 GPa, Poisson's ratio 0.31. The crystal is so anisotropic that the mean is only a rough guide, since Reuss's and Voigt's bounds put the shear modulus between 27.4 and 63.1 GPa."]}, "run_times": {"this_calculation": ["Our DFT code, LDA relaxation in a fixed cell for the elastic constants, 2 runs (4 atoms, 250 k-points, 1 step): 2 s each on 4 vCPUs (Intel Xeon)."]}}